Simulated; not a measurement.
{"formula": "Rb5I3Br2", "space_group": "C2/m", "property": "refractive index and optical absorption", "method": {"name": "r²SCAN with spin–orbit coupling, by independent particles, with the shift that would give HSE06's gap without the coupling, and without excitons, local fields or phonons", "program": "dft", "known_error": "In our tests it missed 15 measured gaps of compounds of Tl, Pb or Bi by 0.4 eV on average, mostly too low, and eight refractive indices were 4% too high."}, "notes": ["Each transition is smeared by 0.1 eV, which limits how well an onset is placed.", "The onsets rest on HSE06's gap, which is too narrow in such halides, and leave out excitons, which lower a real edge and so take back part of that error. In our tests on five, that gap lay from 1.5 eV under the measured edge of absorption to 0.3 above it.", "The remaining notes are on the crystal's structure and ground state.", "The gap of a halide in r²SCAN+rVV10 is typically 25 to 35% too narrow, by our tests.", "With spin–orbit coupling a gap in r²SCAN+rVV10 is usually too narrow, so it needn't be nearer the real one than the gap without."], "structure": {"cell": {"a": 16.667, "b": 5.039, "c": 12.332, "beta": 119.51}, "sites": [["Rb", "2a", 0, 0, 0], ["Rb", "4i", 0.1955, 0, 0.8162], ["Rb", "4i", 0.4039, 0, 0.6118], ["I", "2c", 0, 0, 0.5], ["I", "4i", 0.2071, 0, 0.2971], ["Br", "4i", 0.4022, 0, 0.0944]], "relaxed_in": "r²SCAN+rVV10", "starting_structure": "a calculated one from the Alexandria database"}, "values": {"refractive_index_at_long_wavelengths": 1.67, "electronic_permittivity": 2.78, "refractive_index_at_589_nm": 1.7, "birefringence_at_long_wavelengths": 0.002, "birefringence_at_589_nm": 0.003, "abbe_number": 29, "onset_of_direct_absorption_at_1_per_μm_eV": 4.68, "onset_above_band_gap_eV": 0.1, "onset_of_direct_absorption_at_10_per_μm_eV": 5.75, "direct_absorption_at_589_nm_per_μm": 0, "efficiency_of_an_ideal_solar_cell_0.5_μm_thick_by_direct_absorption_percent": 0.0}, "ground_state": {"method": "r²SCAN+rVV10", "program": "dft", "energy_above_hull_meV_per_atom": 7, "magnetic_order": "none"}, "notes_on_the_results": {"notes": ["Every transition is moved up by 0.42 eV, which without the coupling would make the least direct gap 4.88 eV, as in HSE06. The coupling narrows r²SCAN's least direct gap by 0.29 eV, to 4.16 eV, which the shift makes 4.58 eV. It narrows r²SCAN's band gap by 0.29 eV, and the same change turns the 4.88 eV in HSE06 into 4.58 eV.", "Some polarisation reaches 1 per μm at 4.66 eV, and at 4.75 eV all of them do, a spread of 0.09 eV. The first polarisation lies along b and the last at 6° from c, 90° apart.", "Up to 12 eV, the mean ε₂, smoothed by 0.1 eV, has peaks of 3.8 at 7.1 eV and 3.6 at 8.7 eV.", "Without the coupling, by the same functional and shift, absorption would reach 1 per μm at 4.94 eV, which is 0.06 eV above its band gap of 4.88 eV; the spread between polarisations would be 0.13 eV; the index at 589 nm would be 1.70; the Abbe number would be 30.1; a film's efficiency would be 0.0%."]}, "run_times": {"this_property": ["r²SCAN single point, 2 runs (10 atoms): 11 s (24 k-points) and 21 s (108 k-points) on 4 vCPUs (Intel Xeon).", "r²SCAN single point with band energies (10 atoms, 24 k-points, bands at 64 k-points): 6 s on 16 vCPUs (AMD EPYC).", "r²SCAN single point with band energies (10 atoms, 24 k-points, bands at 5 k-points): 13 s on 4 vCPUs (Intel Xeon).", "HSE06 single point with band energies (10 atoms, 16 k-points, bands at 3 k-points): 15 s on 16 vCPUs (Intel Xeon).", "r²SCAN+SOC single point with band energies (10 atoms, 24 k-points, with a search for the band edges over many further k-points): 19 s on 16 vCPUs (Intel Xeon).", "r²SCAN+SOC single point with independent-particle optics (10 atoms, 81 k-points, 648-point k-mesh for the optics, 258 bands): 12 min on 16 vCPUs (Intel Xeon).", "r²SCAN single point with independent-particle optics (10 atoms, 81 k-points, 648-point k-mesh for the optics, 129 bands): 48 s on 16 vCPUs (Intel Xeon).", "r²SCAN single point with independent-particle optics (10 atoms, 48 k-points, 12-point k-mesh for the optics, 129 bands, k·p interpolation between the k-points): 40 s on 4 vCPUs (AMD EPYC).", "Together these used 3.8 vCPU-hours."]}}